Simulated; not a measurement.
{"formula": "SrMnSi4O10", "space_group": "P4/ncc", "property": "band gap", "method": {"name": "HSE06, without phonons or spin–orbit coupling", "program": "dft", "known_error": "In our tests on eight chalcogenides of divalent manganese, HSE06 missed the measured gap by 0.3 eV on average, and was about 1 eV too narrow in the one oxide."}, "notes": ["Excitations within a partly filled d shell can absorb light far below this gap.", "The remaining notes are on the crystal's structure and ground state.", "r²SCAN+U can choose the wrong magnetic order, or give one to a crystal that really has none."], "caution": "The crystal's structure or ground state is in some doubt; see the notes after the results.", "structure": {"origin_choice": 2, "cell": {"a": 7.552, "c": 15.528}, "sites": [["Sr", "4b", 0.75, 0.25, 0], ["Mn", "4c", 0.25, 0.25, 0.0817], ["Si", "16g", 0.0092, 0.0764, 0.3496], ["O", "8f", 0.5382, 0.4618, 0.25], ["O", "16g", 0.0053, 0.2098, 0.868], ["O", "16g", -0.0052, 0.6297, 0.415]], "relaxed_in": "r²SCAN+U (U = 1.7 eV on Mn)", "starting_structure": "a guess, made by putting other elements into a known structure and scaling its cell"}, "values": {"band_gap_eV": 3.74, "gap_type": "direct", "valence_top_at": "Γ", "conduction_bottom_at": "Γ", "least_direct_gap_eV": 3.74, "sizes_of_the_largest_moments_within_atomic_spheres_μB": {"Mn": 4.13}}, "ground_state": {"method": "r²SCAN+U", "program": "dft", "energy_above_hull_meV_per_atom": 27, "band_gap_eV": 2.67, "magnetic_order": "antiferromagnetic", "kind_of_order_is_decided_in_this_method": false}, "notes_on_the_results": {"notes": ["The remaining notes are on the crystal's structure and ground state.", "The magnetic order is undecided, since the lowest states are too close to rank with confidence.", "The gap depends on the order: in r²SCAN+U and on the same k-points, another state, with a net moment of 5.0 μB per formula unit, has a gap that is 0.13 eV narrower."]}, "run_times": {"this_property": ["HSE06 single point with band energies (64 atoms, 8 k-points, bands at 3 k-points, spin-polarised): 2.2 min on 32 vCPUs (Intel Xeon)."]}}